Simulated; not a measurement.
{"material": "amorphous SiO₂/largely crystalline HfO₂ with an oxide layer of Te", "family": "dipole layers between amorphous silica and largely crystalline hafnia", "design": {"dopant": "Te", "codopant": null, "share": 50}, "added_cations_1e14_per_cm2": {"Te": 7.26}, "method": "Learned potentials made this structure. NEP89 quenched the two films, and PET-MAD relaxed them, and then, with every mass set to 25 u, melted the middle of the stack at 5000 K, held it at 3200 K for 4.5 ps, cooled it to 1400 K in 9 ps and then to 100 K, and relaxed it. r²SCAN at 500 eV (PAW, Γ point, dipole correction) then relaxed it for up to 12 steps, towards 0.12 eV/Å. Atoms tagged 0 stayed where the potentials put them, and those tagged 2 moved as one body. The undoped stacks' and crystalline oxides' values were calculated beforehand in the DFT code, with the same PAW files. A threshold shift is the vacuum step of a blank, which is the same stack with a layer of HfO₂, less this stack's.", "check_against_measurements": "This method missed its check: for six elements, differences between mean shifts were 0.32 V off, where 0.25 was allowed and predicting no change gives 0.44. That supports a large change's direction, and not its size. The other quantities are unchecked. No measured shift was compared for Te.", "limits": "There is no silicon channel, gate metal or fixed charge, and the layer was put at the interface by hand. The potentials have no explicit long-range electrostatics. PET-MAD's energies favour large dipoles more than r²SCAN's do, so it probably exaggerates differences between layers. The slab's free faces can set its gap. The melt's height is fixed by an assumed volume for each oxide, which the added thickness mostly repeats.", "note": "This is one small glass. Its step scatters from glass to glass by 0.6 to 1.2 V, depending on the layer, so only the mean of many is a prediction. A state's shares are as the DFT code divides it among the atoms, and another division would give other shares.", "zero_of_the_shifts": "The blank only adds HfO₂ to HfO₂, which should shift nothing, yet its vacuum step lies 0.26 ± 0.05 V from that of the stack with no layer, for an unknown cause. So the zero of these shifts is unsure by about that much, and those from the blank were mostly more negative than the measured ones.", "threshold_shift_of_all_cells_V": {"mean": -0.907, "standard_error": 0.072, "cells": 128, "mean_from_the_stack_with_no_layer": -0.642}, "r2SCAN": {"vacuum_step_hafnia_less_silica_eV": -1.303, "slab_gap_eV": 3.348, "highest_filled_state_shares": {"Si": 0.02, "O": 0.78, "Hf": 0.02, "Te": 0.18}, "lowest_empty_state_shares": {"Si": 0.01, "O": 0.42, "Hf": 0.05, "Te": 0.53}, "threshold_shift_V": -0.538, "largest_force_left_eV_per_angstrom": 0.084, "dopants": {"Te": {"effective_coordination_number": 3.46, "oxygen_bond_angstrom": 1.936, "share_of_its_oxygens_on_Si": 0.22, "share_of_its_oxygens_on_Hf": 0.52}}, "Si_O_Si_bridges": 45, "oxygens_on_one_Si": 6, "O_O_bonds": 0}, "structure_from_the_learned_potentials": {"cell_angstrom": [10.5, 10.5, 30.0], "elements": "Si O O O O Si Si O O O Si O Si O O Si Si O Si Si O O O O O O O Si O O Si O O O O O O O Si O Si Si O O Si O Si O O O O Si O O O O Si O O O Si O O Si O O Si O O Si Si Si O O O O Hf O O Hf Hf O O O O O Hf O O O O O Hf O O O Hf O O O O O O Hf O O Hf Hf Hf O O O O O Hf O O Hf Hf Hf O O Hf O O Hf O O O O Hf Hf O O Hf O Hf O Hf Hf O Hf Hf O Te O O O O Te O O O O Te Te O O Te O Te O O O Te O Te O", "tags": "111110100100100011010101010011010011110010011010100100100001111001011011112111211211121112121122212211112122121221111112222221212122112222122222111111111111111111111111", "positions_angstrom": [[5.55, 2.977, 14.366], [6.752, 7.93, 12.086], [5.058, 0.257, 19.117], [8.528, 9.912, 12.248], [8.522, 4.276, 13.386], [1.683, 9.349, 5.819], [9.249, 6.792, 9.537], [3.358, 4.165, 8.415], [4.925, 0.256, 5.576], [8.609, 8.052, 10.335], [9.61, 0.079, 6.003], [5.833, 0.377, 8.043], [3.399, 1.575, 11.179], [0.012, 7.313, 8.695], [5.95, 8.423, 5.247], [5.747, 9.278, 8.313], [8.333, 2.033, 9.932], [2.258, 2.439, 11.888], [7.364, 8.308, 6.091], [6.105, 1.26, 12.019], [2.105, 6.207, 7.662], [0.309, 4.071, 12.195], [8.967, 1.576, 5.825], [9.524, 1.851, 12.757], [4.511, 8.769, 7.368], [5.531, 8.927, 9.881], [7.072, 8.589, 7.674], [4.584, 9.181, 5.774], [9.504, 0.957, 10.299], [1.849, 8.267, 10.916], [1.116, 0.447, 8.124], [4.794, 2.099, 11.69], [8.209, 4.13, 6.515], [3.106, 8.949, 5.096], [9.217, 7.501, 12.982], [1.981, 6.073, 12.048], [7.042, 1.407, 10.709], [5.673, 10.209, 12.218], [8.014, 2.541, 6.747], [8.266, 6.064, 8.416], [8.305, 8.329, 11.905], [0.682, 6.831, 7.29], [0.907, 7.991, 6.212], [3.115, 10.496, 11.44], [5.487, 8.765, 11.507], [1.533, 2.036, 8.109], [9.662, 0.513, 11.855], [8.243, 2.182, 8.319], [1.451, 4.872, 9.847], [2.145, 10.183, 7.131], [6.48, 2.259, 6.339], [1.705, 9.845, 11.015], [10.131, 0.107, 7.561], [10.202, 5.732, 6.634], [6.497, 1.999, 13.418], [7.892, 6.78, 5.922], [8.597, 5.654, 6.866], [3.987, 2.076, 7.149], [8.492, 9.428, 5.684], [9.861, 5.949, 10.781], [0.769, 5.278, 11.25], [3.554, 6.455, 9.934], [8.68, 3.388, 10.771], [5.31, 1.259, 6.78], [0.48, 10.253, 5.125], [3.527, 1.758, 9.61], [3.064, 2.584, 8.347], [1.274, 10.353, 9.58], [4.201, 7.882, 12.001], [2.675, 5.5, 8.982], [2.946, 7.152, 11.285], [9.301, 3.436, 12.309], [5.417, 5.413, 19.251], [5.407, 2.79, 18.856], [1.91, 9.226, 23.091], [5.424, 8.25, 19.514], [4.924, 1.383, 17.384], [1.895, 4.516, 15.032], [8.908, 9.226, 23.089], [3.578, 9.211, 19.558], [1.895, 6.654, 20.78], [3.66, 8.9, 24.903], [3.595, 7.804, 21.03], [3.233, 4.008, 17.44], [0.116, 0.064, 21.256], [1.906, 1.253, 22.889], [0.025, 4.115, 19.431], [0.134, 5.331, 21.218], [3.727, 5.313, 21.221], [5.409, 3.974, 23.089], [8.837, 2.894, 19.109], [8.91, 3.978, 23.092], [5.421, 6.693, 20.843], [0.41, 7.063, 15.253], [3.659, 1.207, 24.843], [0.158, 6.459, 24.854], [3.661, 10.339, 23.373], [1.922, 5.1, 19.41], [7.16, 6.458, 24.849], [1.91, 3.978, 23.088], [0.197, 7.851, 21.062], [7.135, 0.21, 21.167], [1.967, 10.49, 19.476], [5.38, 1.432, 20.735], [0.162, 3.648, 24.902], [5.927, 10.305, 16.523], [5.409, 7.754, 24.479], [0.158, 10.341, 23.374], [7.188, 4.195, 19.268], [7.158, 3.648, 24.904], [4.048, 3.362, 13.851], [0.158, 8.902, 24.902], [8.907, 1.254, 22.892], [0.283, 4.52, 17.351], [3.803, 4.192, 19.383], [3.47, 2.57, 20.551], [9.291, 0.38, 19.153], [8.796, 1.578, 20.781], [8.989, 6.714, 20.802], [8.908, 7.754, 24.48], [8.91, 6.505, 22.895], [3.661, 6.458, 24.851], [5.409, 2.502, 24.478], [5.407, 1.253, 22.893], [0.159, 1.208, 24.845], [1.772, 1.44, 20.8], [7.157, 8.899, 24.903], [1.857, 7.991, 19.181], [5.407, 6.501, 22.896], [3.735, 0.076, 21.282], [8.909, 2.503, 24.478], [1.908, 7.755, 24.483], [7.038, 2.71, 20.815], [7.156, 5.394, 21.198], [0.16, 5.093, 23.38], [5.41, 9.224, 23.087], [3.66, 5.092, 23.378], [7.16, 1.207, 24.85], [0.271, 9.292, 19.582], [7.16, 5.09, 23.377], [1.908, 6.505, 22.898], [1.909, 2.503, 24.475], [7.16, 10.341, 23.376], [3.659, 3.649, 24.903], [8.027, 4.353, 15.471], [0.727, 1.461, 15.73], [6.296, 4.41, 14.629], [8.07, 6.283, 15.358], [3.906, 8.59, 17.446], [1.956, 0.014, 15.813], [0.579, 10.272, 12.101], [3.067, 0.86, 17.071], [9.039, 8.172, 19.166], [0.132, 2.665, 20.982], [2.218, 2.772, 13.862], [10.083, 1.371, 17.548], [7.282, 7.895, 20.897], [2.908, 0.966, 14.346], [7.226, 9.029, 19.273], [8.912, 5.402, 19.288], [1.912, 5.257, 16.737], [0.404, 10.097, 17.402], [5.523, 2.3, 15.803], [7.243, 4.406, 17.248], [9.272, 7.721, 14.917], [0.909, 2.232, 18.619], [5.472, 8.483, 16.425], [6.969, 7.966, 17.505]]}, "structure_after_r2SCAN": {"cell_angstrom": [10.5, 10.5, 30.0], "elements": "Si O O O O Si Si O O O Si O Si O O Si Si O Si Si O O O O O O O Si O O Si O O O O O O O Si O Si Si O O Si O Si O O O O Si O O O O Si O O O Si O O Si O O Si O O Si Si Si O O O O Hf O O Hf Hf O O O O O Hf O O O O O Hf O O O Hf O O O O O O Hf O O Hf Hf Hf O O O O O Hf O O Hf Hf Hf O O Hf O O Hf O O O O Hf Hf O O Hf O Hf O Hf Hf O Hf Hf O Te O O O O Te O O O O Te Te O O Te O Te O O O Te O Te O", "tags": "111110100100100011010101010011010011110010011010100100100001111001011011112111211211121112121122212211112122121221111112222221212122112222122222111111111111111111111111", "positions_angstrom": [[5.469, 2.774, 14.454], [6.728, 7.886, 12.088], [4.943, -0.099, 19.157], [8.529, 9.851, 12.282], [8.462, 4.186, 13.423], [1.683, 9.349, 5.819], [9.251, 6.781, 9.54], [3.358, 4.165, 8.415], [4.925, 0.256, 5.576], [8.614, 8.021, 10.369], [9.61, 0.079, 6.003], [5.833, 0.377, 8.043], [3.391, 1.582, 11.188], [0.012, 7.313, 8.695], [5.95, 8.423, 5.247], [5.747, 9.278, 8.313], [8.314, 2.005, 9.935], [2.256, 2.429, 11.929], [7.364, 8.308, 6.091], [6.084, 1.217, 12.028], [2.105, 6.207, 7.662], [0.272, 4.056, 12.215], [8.967, 1.576, 5.825], [9.504, 1.806, 12.757], [4.511, 8.769, 7.368], [5.527, 8.905, 9.874], [7.072, 8.589, 7.674], [4.584, 9.181, 5.774], [9.464, 0.907, 10.302], [1.842, 8.261, 10.91], [1.116, 0.447, 8.124], [4.793, 2.088, 11.702], [8.209, 4.13, 6.515], [3.106, 8.949, 5.096], [9.146, 7.404, 13.034], [1.961, 6.061, 12.052], [7.022, 1.383, 10.719], [5.65, 10.17, 12.207], [8.014, 2.541, 6.747], [8.266, 6.064, 8.416], [8.288, 8.27, 11.94], [0.682, 6.831, 7.29], [0.907, 7.991, 6.212], [3.105, 10.499, 11.433], [5.475, 8.729, 11.498], [1.533, 2.036, 8.109], [9.636, 0.466, 11.858], [8.243, 2.182, 8.319], [1.46, 4.854, 9.857], [2.145, 10.183, 7.131], [6.48, 2.259, 6.339], [1.698, 9.84, 11.01], [10.131, 0.107, 7.561], [10.202, 5.732, 6.634], [6.457, 1.878, 13.467], [7.892, 6.78, 5.922], [8.597, 5.654, 6.866], [3.987, 2.076, 7.149], [8.492, 9.428, 5.684], [9.858, 5.911, 10.764], [0.758, 5.246, 11.257], [3.546, 6.451, 9.94], [8.666, 3.352, 10.784], [5.31, 1.259, 6.78], [0.48, 10.253, 5.125], [3.521, 1.778, 9.625], [3.064, 2.584, 8.347], [1.27, 10.352, 9.578], [4.18, 7.867, 12.003], [2.675, 5.5, 8.982], [2.925, 7.138, 11.288], [9.271, 3.396, 12.327], [5.316, 5.05, 19.321], [5.313, 2.437, 18.9], [1.804, 8.839, 23.156], [5.324, 7.875, 19.57], [4.84, 1.045, 17.418], [1.858, 4.289, 15.133], [8.803, 8.839, 23.155], [3.476, 8.842, 19.615], [1.794, 6.287, 20.85], [3.555, 8.513, 24.969], [3.492, 7.43, 21.095], [3.134, 3.704, 17.515], [0.022, -0.318, 21.318], [1.8, 0.866, 22.955], [-0.078, 3.755, 19.499], [0.026, 4.961, 21.284], [3.631, 4.933, 21.285], [5.304, 3.587, 23.155], [8.734, 2.532, 19.192], [8.804, 3.591, 23.158], [5.318, 6.324, 20.91], [0.285, 6.833, 15.318], [3.553, 0.82, 24.909], [0.053, 6.072, 24.919], [3.555, 9.952, 23.438], [1.823, 4.728, 19.492], [7.054, 6.071, 24.914], [1.805, 3.591, 23.153], [0.099, 7.483, 21.116], [7.035, -0.176, 21.23], [1.865, 10.123, 19.526], [5.275, 1.053, 20.795], [0.056, 3.261, 24.968], [5.819, 9.966, 16.546], [5.303, 7.366, 24.545], [0.053, 9.954, 23.439], [7.094, 3.838, 19.32], [7.052, 3.261, 24.97], [3.972, 3.173, 13.942], [0.053, 8.514, 24.968], [8.801, 0.867, 22.958], [0.201, 4.18, 17.425], [3.713, 3.823, 19.461], [3.367, 2.191, 20.613], [9.221, 0.024, 19.213], [8.696, 1.207, 20.848], [8.884, 6.347, 20.873], [8.803, 7.367, 24.545], [8.805, 6.118, 22.961], [3.555, 6.071, 24.917], [5.303, 2.115, 24.544], [5.301, 0.866, 22.958], [0.053, 0.821, 24.911], [1.666, 1.059, 20.869], [7.052, 8.512, 24.969], [1.765, 7.616, 19.238], [5.301, 6.114, 22.961], [3.638, -0.309, 21.338], [8.804, 2.116, 24.544], [1.803, 7.368, 24.548], [6.925, 2.329, 20.868], [7.059, 5.019, 21.259], [0.054, 4.706, 23.446], [5.305, 8.837, 23.152], [3.555, 4.704, 23.443], [7.054, 0.82, 24.915], [0.175, 8.917, 19.632], [7.054, 4.703, 23.443], [1.802, 6.118, 22.964], [1.804, 2.116, 24.54], [7.055, 9.954, 23.441], [3.554, 3.262, 24.968], [7.974, 4.149, 15.522], [0.638, 1.22, 15.831], [6.224, 4.191, 14.762], [7.975, 6.084, 15.422], [3.819, 8.263, 17.485], [1.852, -0.215, 15.816], [0.569, 10.252, 12.094], [2.988, 0.512, 17.11], [8.916, 7.821, 19.254], [0.034, 2.292, 21.055], [2.139, 2.61, 13.914], [9.979, 1.024, 17.61], [7.168, 7.527, 20.969], [2.799, 0.803, 14.409], [7.116, 8.671, 19.355], [8.82, 5.046, 19.356], [1.819, 4.956, 16.862], [0.314, 9.775, 17.418], [5.399, 2.007, 15.846], [7.21, 4.089, 17.302], [9.169, 7.516, 14.976], [0.793, 1.878, 18.681], [5.379, 8.145, 16.484], [6.856, 7.65, 17.573]]}, "run_times": ["melt and quench of 2 cells with the learned potential PET-MAD, 64 runs (168 atoms): 2,813 to 6,024 s each on 4 vCPUs (AMD EPYC, Intel Xeon).", "r²SCAN relaxation, 128 runs (168 atoms): 122 to 810 s each on 16 vCPUs (AMD EPYC, Intel Xeon).", "HSE06 single point, 4 runs (168 atoms): 427 to 714 s each on 16 vCPUs (AMD EPYC, Intel Xeon)."]}